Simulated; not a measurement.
{"formula": "Sr2YTaO6", "space_group": "P2_1/c", "property": "lattice thermal conductivity", "of": {"temperature_K": 600}, "method": {"name": "the phonons' Boltzmann equation with three-phonon, four-phonon and isotope scattering, and wave-like tunnelling between branches, on forces from r²SCAN", "program": "The DFT code, phono3py 4.13 and FourPhonon 1.3, with our own scripts for the force constants", "known_error": "In our test of r²SCAN near 300 K on 7 crystals with such strongly damped phonons, it was typically a factor of 1.4 from the measured value, and mostly too low."}, "notes": ["The conductivity is a mean over directions, for the perfect lattice as it is at 0 K, whether or not that survives to this temperature.", "The force constants were fitted to the forces in 70 randomly displaced supercells, with Born charges found by perturbation theory with r²SCAN.", "The strongest bonds set the cubic forces' share, which says little of a loosely held atom.", "The carriers' medians are weighted by the heat that each mode carries, and that of the free path needn't be the product of the other two. These medians follow whichever modes still carry the heat, so more scattering can raise them.", "Branches are counted from the lowest at each wavevector.", "The phonons' mesh has 315 wavevectors, and a listed mode's share of the heat is that of all its equivalent wavevectors together. The modes nearest Γ also stand for the longer waves that the mesh misses, so their shares, and those of the lowest frequencies, depend on the mesh. The four-phonon rates are sampled at random, so the lifetime and share of a mode that is scattered mostly that way can be far off.", "Tunnelling between branches is in the conductivity, and is left out of the shares of the heat and of the medians.", "The grains' walls are taken to scatter every phonon. The values by axis within one grain have the bulk crystal's tunnelling.", "Wavevectors q are in the reciprocal axes of the conventional cell.", "The values leave out spin–orbit coupling.", "The remaining notes are on the crystal's structure and ground state.", "In a wide-gap oxide of Ti, V, Nb, Ta, Mo or W, the gap in r²SCAN is typically 0 to 15% below the measured edge of absorption, by our tests."], "caution": "Some of these results are doubtful; see the notes after them.", "values": {"conductivity_W_per_m_K": 1.8, "conductivity_by_axis_W_per_m_K": {"a": 1.8, "b": 1.8, "c": 1.9}, "principal_conductivities_W_per_m_K": [1.8, 1.8, 1.9], "isotopically_pure_conductivity_W_per_m_K": 1.8, "conductivity_in_100_nm_grains_W_per_m_K": 1.7, "conductivity_by_axis_within_one_100_nm_grain_W_per_m_K": {"a": 1.6, "b": 1.6, "c": 1.7}, "frequency_below_which_heat_is_carried_in_100_nm_grains_cm-1": {"50%": 67, "90%": 269}, "percent_of_heat_by_the_lowest_three_branches_in_100_nm_grains": 65, "lattice_thermal_diffusivity_mm2_per_s": 0.66, "isochoric_heat_capacity_MJ_per_m3_K": 2.78, "heat_carriers": {"median_free_path_nm": 11, "median_speed_km_per_s": 2.8, "median_lifetime_ps": 3.4, "percent_of_heat_capacity_that_carries_half_the_heat": 0.44}, "frequency_below_which_heat_is_carried_cm-1": {"50%": 60, "90%": 234}, "percent_of_heat_by_frequency_cm-1": {"0 to 50": 39, "50 to 100": 35, "100 to 150": 11, "150 to 200": 3, "200 to 250": 3, "250 to 300": 2, "300 to 350": 3, "over 350": 5}, "percent_of_heat_by_branch": {"1": 23, "2": 21, "3": 26, "4": 2, "5": 1, "6": 1, "7 to 60": 27}, "modes_that_carry_the_most_heat": [{"branch": 3, "at": "q = (1/9, 0, 0)", "equivalent_wavevectors": 2, "frequency_cm-1": 47, "speed_km_per_s": 5.8, "lifetime_ps": 8.5, "percent_of_heat": 4.0}, {"branch": 3, "at": "q = (0, 1/7, 1/5)", "equivalent_wavevectors": 4, "frequency_cm-1": 70, "speed_km_per_s": 5.8, "lifetime_ps": 4.2, "percent_of_heat": 3.6}, {"branch": 3, "at": "q = (1/9, 0, −1/5)", "equivalent_wavevectors": 2, "frequency_cm-1": 45, "speed_km_per_s": 6.0, "lifetime_ps": 7.4, "percent_of_heat": 3.5}, {"branch": 3, "at": "q = (0, 0, 1/5)", "equivalent_wavevectors": 2, "frequency_cm-1": 51, "speed_km_per_s": 6.1, "lifetime_ps": 6.6, "percent_of_heat": 3.4}, {"branch": 3, "at": "q = (0, 1/7, 0)", "equivalent_wavevectors": 2, "frequency_cm-1": 49, "speed_km_per_s": 5.6, "lifetime_ps": 5.7, "percent_of_heat": 3.0}, {"branch": 3, "at": "q = (1/9, 1/7, −1/5)", "equivalent_wavevectors": 4, "frequency_cm-1": 67, "speed_km_per_s": 5.6, "lifetime_ps": 3.5, "percent_of_heat": 2.8}, {"branch": 1, "at": "q = (0, 1/7, 0)", "equivalent_wavevectors": 2, "frequency_cm-1": 28, "speed_km_per_s": 3.3, "lifetime_ps": 14, "percent_of_heat": 2.5}, {"branch": 3, "at": "q = (1/9, 1/7, 0)", "equivalent_wavevectors": 4, "frequency_cm-1": 70, "speed_km_per_s": 5.5, "lifetime_ps": 3.1, "percent_of_heat": 2.5}], "heat_capacity_weighted_anharmonic_linewidth_percent_of_frequency": 7.1, "cubic_forces_at_classical_thermal_displacements_percent_of_harmonic": 21, "four_phonon_percent_of_heat_carrying_phonons_scattering": 18, "tunnelling_percent_of_conductivity": 36}, "structure": {"cell": {"a": 5.808, "b": 5.883, "c": 10.069, "beta": 125.03}, "sites": [["Sr", "4e", 0.258, 0.0362, 0.7497], ["Y", "2a", 0, 0, 0], ["Ta", "2d", 0.5, 0, 0.5], ["O", "4e", 0.1848, 0.0237, 0.2655], ["O", "4e", 0.2678, 0.6973, 0.041], ["O", "4e", 0.3502, 0.226, 0.0447]], "relaxed_in": "r²SCAN", "starting_structure": "a measured one from the Crystallography Open Database"}, "ground_state": {"method": "r²SCAN", "program": "dft", "energy_above_hull_meV_per_atom": 0, "magnetic_order": "none"}, "notes_on_the_results": {"notes": ["The direction of the lowest principal value lies along b.", "The conductivity would be 15% higher without four-phonon scattering, and unchanged in the relaxation-time approximation.", "Our own correction for the longest sound waves, which phono3py's mesh samples poorly, gives 12% of the conductivity.", "Tunnelling isn't calculated again for the mean values without four-phonon scattering, with one isotope of each element and in grains, but is held at 0.67 W/(m K).", "By the fitted force constants, the lowest optical mode at Γ is 86 cm⁻¹, with 42% of its kinetic energy on Ta, 36% on Sr and 15% on O; and the lowest mode of the waves that double the cell, at q = (0, 0, 1/2), is 62 cm⁻¹, moving the atoms mostly along a, with 35% of its kinetic energy on Sr, 32% on Ta, 17% on Y and 16% on O.", "At 600 K its phonons are strongly damped. Heat then also shifts their frequencies, which is left out, and can change the value by a third or more.", "A separate calculation of its harmonic spectrum, by frozen waves, found no imaginary mode at its own wavevectors."]}, "run_times": {"this_property": ["Drawing of randomly displaced supercells: 2 s on 4 vCPUs (AMD EPYC).", "r²SCAN single point, 64 runs: from 14 s (60 atoms, 4 k-points) to 2.5 min (80 atoms, 2×2×2 k-mesh) on 4 vCPUs, summing to 38 min.", "r²SCAN single point, 8 runs: from 7 s (80 atoms, 3 k-points) to 2.0 min (100 atoms, 2×2×2 k-mesh) on 16 vCPUs, summing to 3.5 min.", "r²SCAN single point, 2 runs (100 atoms, 9 k-points): 3 s each on one H100 GPU.", "r²SCAN DFPT permittivity and Born charges with their ground state (20 atoms, 36 k-points, further k-points of its own for the field's response): 14 s on 16 vCPUs (Intel Xeon).", "phono3py and FourPhonon, phonon Boltzmann transport with three-phonon scattering and randomly sampled four-phonon processes, after a fit of force constants to given forces (20 atoms, 315 three-phonon q-points): 6.0 min on 16 vCPUs (AMD EPYC).", "Together these used 5.1 vCPU-hours and 7 s of an H100."]}}